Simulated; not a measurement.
{"formula": "Ag4AuF", "space_group": "P4/mmm", "property": "Mössbauer parameters", "of": {"nucleus": "197Au"}, "method": {"name": "r²SCAN", "program": "dft", "known_error": "In our tests on ten salts, and no alloy, its splittings missed the measured ones by 0.4 mm/s on average, and by as much where they were small."}, "notes": ["The parameters are for atoms at rest. They are calculated with harder PAW data than usual. Velocities are for the γ ray of 77.3 keV.", "Spin–orbit coupling is left out, which can move the gradients at and beside Au. In our tests it moved some heavy elements' by next to nothing, and Bi's in Bi₂Se₃ by over half."], "caution": "Some of these results are doubtful; see the notes after them.", "structure": {"cell": {"a": 2.887, "c": 11.479}, "sites": [["Ag", "2g", 0, 0, 0.3597], ["Ag", "2h", 0.5, 0.5, 0.1821], ["Au", "1a", 0, 0, 0], ["F", "1d", 0.5, 0.5, 0.5]], "relaxed_in": "r²SCAN", "starting_structure": "a calculated one from the Alexandria database"}, "values": {"sites": {"Au": {"isomer_shift_mm_per_s": null, "quadrupole_splitting_mm_per_s": null}}}, "ground_state": {"method": "r²SCAN", "program": "dft", "energy_above_hull_meV_per_atom": 28, "magnetic_order": "none"}, "notes_on_the_results": {"notes": ["At Au the isomer shift comes out as +0.78 mm/s.", "At Au the quadrupole splitting comes out as 0.47 mm/s in size. That isn't given as a value, since a coarser mesh of k-points changes it by 0.17 mm/s.", "The isomer shift is against a source in Pt, from the density at the nucleus by a straight line that is fitted to the measured shifts of 12 sites. It misses those by nearly a fifth of their range, so the shift isn't given as a value."]}, "run_times": {"this_property": ["r²SCAN single point with electric field gradients (6 atoms, 3,920 k-points, 800 eV cutoff): 26 s on 16 vCPUs (AMD EPYC).", "r²SCAN single point with electric field gradients (6 atoms, 1,936 k-points, 800 eV cutoff): 38 s on 4 vCPUs (AMD EPYC).", "Together these used 9.5 vCPU-minutes."]}}